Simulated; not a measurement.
{"formula": "Mg2Ag2Au", "space_group": "C2/m", "property": "optical response and colour of a metal", "method": {"name": "r²SCAN", "program": "dft", "known_error": "In our tests on 21 metals, its reflectance near 633 nm missed the measured one by 4 percentage points in the median, but by 19 to 28 in copper, TiN and AuAl₂, and in an earlier test by 38 in VN."}, "notes": ["The spectrum is that of independent particles, without local fields or spin–orbit coupling. The free electrons' damping isn't calculated, but taken as 0.1 eV. The transitions between bands are smeared by 0.1 eV, and their lifetimes, which would smooth peaks and dips, are left out.", "A reflectance is a flat surface's at normal incidence, and the colour is that of its mirror reflection in daylight. They and ε are means over polarisations. The film is free-standing and has that mean ε, and the sunlight is AM1.5G. The sphere is far smaller than the wavelength, and a value for a range is a mean over photon energy.", "r²SCAN puts the filled d bands of Ag and Au too high, so any transitions from them begin too low, in a true metal by some tenths of an eV.", "The lowest plasmon is taken as the first energy at which ε₁ rises through zero with an ε₂ under 2, or under 5 if that zero is sharp. The strongest peak of energy loss can lie far higher. Over 8 eV ε₁ often grazes zero, so the plasmon can be many eV wide, and another zero could have counted. Its energy hasn't been tested against measurement."], "values": {"unscreened_plasma_energy_of_free_electrons_eV": 7.45, "least_unscreened_plasma_energy_over_polarisations_eV": 7.0, "polarisation_of_plasmon_and_onset": "in the direction in which the crystal conducts best", "lowest_plasmon_eV": 8.12, "interband_onset_eV": null, "reflectance_percent": {"450 nm": 71, "550 nm": 68, "633 nm": 74, "650 nm": 76}, "permittivity_at_633_nm": {"ε1": -13, "ε2": 11}, "interband_ε2": {"0.5 eV": 35, "0.75 eV": 43, "1 eV": 49, "1.25 eV": 22, "1.5 eV": 13, "2 eV": 11, "3 eV": 6.6, "5 eV": 3.1}, "plasmonic_quality_−ε1/ε2_at_633_nm": 1.2, "colour_CIELAB": {"L*": 87, "a*": 3, "b*": -1, "C*": 3}, "sunlight_absorbed_by_an_opaque_piece_percent": 21, "daylight_through_a_10_nm_film_percent": 29, "width_of_hyperbolic_range_eV": 0.0, "absorption_of_a_small_sphere_in_water_um2_per_um3": {"400 to 700 nm": 17, "700 to 1350 nm": 2.2}, "mean_interband_ε2_from_800_to_2500_nm": 34}, "structure": {"cell": {"a": 8.947, "b": 4.093, "c": 6.399, "beta": 131.25}, "sites": [["Mg", "4i", 0.409, 0, 0.1967], ["Ag", "4i", 0.1967, 0, 0.6014], ["Au", "2a", 0, 0, 0]], "relaxed_in": "r²SCAN", "starting_structure": "a calculated one from the Alexandria database"}, "ground_state": {"method": "r²SCAN", "program": "dft", "energy_above_hull_meV_per_atom": 49, "magnetic_order": "none"}, "notes_on_the_results": {"notes": ["The free electrons' plasma energy is 7.45 eV (8.0 at 16° from a, 7.3 along b and 7.0 at 57° from c). The plasmon is given for light polarised in the direction in which the crystal conducts best. With the transitions between bands, the lowest plasmon lies at 8.12 eV, where that polarisation's ε₁ rises through zero and ε₂, with the free electrons' part, is 2.0.", "Up to 8 eV, the mean ε₂ of the transitions between bands has a local peak of 56 at 0.9 eV. For light polarised in the direction in which the crystal conducts best, the ε₂ of the transitions between bands is already over 1 at 0.3 eV, the lowest energy that is looked at, so no onset is given. A clear window, in which it stays under 1 just above the plasmon, is looked for only where the plasmon lies under 5 eV.", "At 633 nm, depending on the polarisation, the reflectance runs from 70 to 79%, a contrast of 9 points.", "The absorption of a small sphere of it in water has no strong, clear peak between 0.5 and 5 eV, but rises to 132 μm² per μm³ by 5 eV. The sphere's plasmon needs ε₁ near −3.5 and a small ε₂.", "From 7.71 eV to 8 eV, the highest that is looked at, ε₁ is negative for one polarisation and positive for another. But to count as hyperbolic it has to be larger in size than ε₂ in both, and no such range is 0.05 eV wide. Within that stretch it comes nearest at 7.99 eV, where ε is −0.31 + 1.8i perpendicular to the bc plane and 0.07 + 1.9i along c.", "The remaining notes are on the crystal's structure and ground state.", "The crystal's relaxation began in space group C2/c with 10 atoms in the primitive cell, and ended within 0.03 Å of the higher symmetry of space group C2/m."]}, "run_times": {"this_property": ["r²SCAN single point with independent-particle optics (5 atoms, 672 k-points, 336-point k-mesh for the optics, 67 bands, k·p interpolation between the k-points): 89 s on 4 vCPUs (Intel Xeon)."]}}